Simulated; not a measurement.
{"formula": "ZnPtF6", "space_group": "R-3", "property": "vacancy", "of": {"defect": "Pt vacancy", "ends_as": "Zn on Pt's site beside a vacancy of Zn", "charge": 0}, "method": {"name": "r²SCAN supercell, relaxed in a fixed cell", "program": "dft", "known_error": "In 25 pure metals the vacancy's energy was 0.3 eV from the measured one on average and up to 1.1 eV off, and five vacancies other than O's in compounds with a gap were 0.2 to 1.1 eV too low; no alloy or metallic compound was checked, and of magnetic compounds only two oxides, whose O vacancies were 0.3 and 0.9 eV too high."}, "notes": ["Those differ slightly, which adds to the error of any difference between the runs, and can by itself fail a check.", "It is in a supercell of 104 atoms that repeats every 11.3 Å.", "In the compound the chemical potential of Pt is at most its element's, and wherever it is lower, the vacancy costs less by as much.", "Only the neutral defect was calculated, though in a crystal with a gap a charged one may cost less.", "The values leave out spin–orbit coupling.", "The remaining notes are on the crystal's structure and ground state.", "In our tests on compounds of Rh, Ir, Pd, Pt or Au with oxygen or a halogen, the gap in r²SCAN was typically 30 to 50% narrower than HSE06's, which may itself be too wide.", "With spin–orbit coupling a gap in r²SCAN is usually too narrow, so it needn't be nearer the real one than the gap without."], "caution": "Some of these results are doubtful; see the notes after them.", "structure": {"cell": {"a": 4.97, "c": 13.79}, "sites": [["Zn", "3a", 0, 0, 0], ["Pt", "3b", 0, 0, 0.5], ["F", "18f", 0.0084, 0.3555, 0.2489]], "relaxed_in": "r²SCAN", "starting_structure": "a measured one from the Crystallography Open Database"}, "values": {"formation_energy_with_its_atom_put_in_its_element_eV": 8.19, "the_same_with_no_atom_moved_eV": 11.76, "element_as": "fcc Pt (space group Fm-3m)", "change_of_net_moment_muB": null}, "ground_state": {"method": "r²SCAN", "program": "dft", "energy_above_hull_meV_per_atom": 0, "magnetic_order": "none"}, "notes_on_the_results": {"notes": ["Relaxing moves the nearest atoms: 6 F by between 0.11 Å inwards and 0.02 Å outwards. One Zn atom moves into the empty site and leaves its own, so the defect is an antisite beside a vacancy of Zn. The distances that shorten by 0.4 Å or more, to under 3.6 Å, are 1 F–Zn from 5.53 to 1.91 Å, 1 F–Zn from 3.85 to 1.96 Å, 1 F–Zn from 4.45 to 1.96 Å, 1 F–Zn from 4.71 to 1.97 Å, 1 F–Zn from 3.53 to 1.97 Å, 1 Zn–Zn from 7.35 to 3.54 Å and 4 more, which may include new bonds.", "It has a moment of 4.00 μB. A state with another net moment lies within 0.05 eV of this one, so its moment is unsure. The crystal's gap in r²SCAN is 2.71 eV, and the vacancy leaves 1.0 empty states in it, about 0.6 eV above the valence band, and 3.0 empty states about 0.1 eV above the valence band.", "Many real oxides, nitrides and halides trap a hole on one or two anions beside a cation's vacancy, and a functional without exact exchange tends to spread it. So such a vacancy's empty levels may lie much deeper in the gap, and nothing here shows that it is a shallow acceptor.", "A learned potential (PET-OMat) gave DFT its first guess. It also pushed the atoms around this vacancy to look for other minima, and the lowest that it reached in that way led DFT to a higher form. Six further starting structures for DFT had a new bond or two between the vacancy's anions, or one anion moved into the empty site. Those gave no clearly lower form. The potential also relaxed nearby atoms of other elements into the empty site. Only its lowest result was a further starting structure for DFT, with one Zn moved in from 3.7 Å away. That led to the lowest form. No run began with a new bond between the anions around the site that the Zn left, which might lower the form with the moved Zn. A form with the site still empty could persist behind a barrier, which wasn't calculated. Such a search can miss a still lower form. Also relaxed: the same site from a pushed guess, 0.68 eV higher (its largest move is Zn's 1.84 Å and its shortest new contact is F–Zn at 1.91 Å); the same site from a starting structure with an anion in the empty site, 1.29 eV higher (its largest move is Zn's 3.24 Å and its shortest new contact is F–F at 1.45 Å); the same site from a starting structure with bonded anions, 2.54 eV higher (its largest move is F's 0.59 Å); the same site from a starting structure with bonded anions, 2.65 eV higher; the same site from a starting structure with bonded anions, 2.85 eV higher; the same site from the undistorted crystal, 2.97 eV higher; the same site from a starting structure with bonded anions, 3.64 eV higher. Part of that comparison is only on the relaxation's coarser k-points."]}, "run_times": {"this_property": ["The learned potential PET-OMat, relaxations of a supercell with a vacancy (103 atoms, 1 defect position): 2.6 min on 16 vCPUs (AMD EPYC).", "r²SCAN relaxation in a fixed cell, 17 runs (103 atoms, 2×2×2 k-mesh): from 31 s (7 steps) to 4.4 min (25 steps) on 16 vCPUs (AMD EPYC), summing to 36 min.", "r²SCAN single point, 30 runs (103 atoms, spin-polarised): from 36 s (2×2×2 k-mesh) to 2.5 min (3×3×3 k-mesh) on 16 vCPUs (AMD EPYC), summing to 39 min.", "r²SCAN single point, 2 runs (8 atoms): 10 s (104 k-points) and 22 s (351 k-points) on 4 vCPUs (AMD EPYC).", "r²SCAN single point, 2 runs (103 atoms, 2×2×2 k-mesh, spin-polarised): 5.6 to 8.3 min each on 16 vCPUs (AMD EPYC).", "r²SCAN relaxation in a fixed cell, 4 runs (2×2×2 k-mesh, 5 steps): from 78 s (103 atoms) to 13 min (103 atoms, spin-polarised) on 16 vCPUs (Intel Xeon), summing to 23 min.", "r²SCAN single point, 7 runs (103 atoms, 2×2×2 k-mesh, spin-polarised): 3.8 to 18 min each on 4 vCPUs (Intel Xeon), summing to 62 min.", "r²SCAN single point (103 atoms, 3×3×3 k-mesh, spin-polarised): 5.6 min on 16 vCPUs (Intel Xeon).", "Together these used 36 vCPU-hours.", "Its runs, timed or not, include those on the perfect crystal, but not any shared ones behind its element's energy.", "Besides those, the learned potential PET-OMat, relaxations with an atom of another element moved into the empty site: 12 min on 16 vCPUs (AMD EPYC), for 64 vacancies at once."]}}